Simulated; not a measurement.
{"formula": "CaY3Ir8", "space_group": "R3m", "property": "relaxed structure and formation energy", "method": {"name": "r²SCAN", "program": "dft", "known_error": "On alloys and other crystals with few anions or none in our tests, it missed measured formation enthalpies by 0.05 eV per atom and volumes by 1.5% on average. Its competing phases and elements may have used any of our builds. Put on one zero, their energies agreed within 0.13 meV per atom in nine of ten, but about one magnetic run in fifty ended in another state."}, "notes": ["A learned potential took the relaxation's first steps, and DFT finished it. No distortion of lower symmetry was looked for, except any that an order of spins or orbitals brings, so the crystal may be unstable against one.", "The values with spin–orbit coupling rest on a further run, with no atom moved. All the others leave it out.", "The hull is built from a list of measured and predicted phases of these elements, in the same method. Most of those were relaxed by a learned potential and then loosely by DFT, which in a few left the potential's cell as it was.", "In our tests the cohesive energies of 22 transition metals missed by 0.4 eV per atom on average, and a compound carries its elements' errors in proportion.", "The states at the Fermi level are averaged over about 0.1 eV.", "A label such as Y1 counts that element's sites, in the structure's order.", "The formation energy is relative to fcc Ca, hcp Y (ferromagnetic in r²SCAN, unlike the real metal; the moments lower that metal by about 40 meV per Y atom) and fcc Ir.", "Our list of phases has no other structure of this formula, so none was compared."], "structure": {"cell": {"a": 5.328, "c": 26.112}, "sites": [["Ca", "3a", 0, 0, 0], ["Y", "3a", 0, 0, 0.1237], ["Y", "3a", 0, 0, 0.5009], ["Y", "3a", 0, 0, 0.6272], ["Ir", "3a", 0, 0, 0.3131], ["Ir", "3a", 0, 0, 0.8129], ["Ir", "9b", 0.1661, 0.8339, 0.3968], ["Ir", "9b", 0.1671, 0.8329, 0.8958]], "relaxed_in": "r²SCAN", "before_relaxation": {"source": "a calculated one from the Alexandria database", "space_group": "R3m", "cell": {"a": 5.366, "c": 26.298}, "sites": [["Ca", "3a", 0, 0, 0], ["Y", "3a", 0, 0, 0.1237], ["Y", "3a", 0, 0, 0.5008], ["Y", "3a", 0, 0, 0.6271], ["Ir", "3a", 0, 0, 0.313], ["Ir", "3a", 0, 0, 0.8129], ["Ir", "9b", 0.1661, 0.8339, 0.3968], ["Ir", "9b", 0.1671, 0.8329, 0.8958]]}}, "values": {"formation_energy_eV_per_atom": -0.795, "energy_above_hull_meV_per_atom": 0, "cohesive_energy_eV_per_atom": 6.75, "band_gap_eV": 0.0, "states_at_fermi_level_per_eV_per_atom": 0.74, "unenhanced_sommerfeld_coefficient_mJ_per_K2_per_mol_of_atoms": 1.73, "density_g_per_cm3": 14.31, "volume_Å3_per_atom": 17.84, "magnetic_order": "none", "formation_energy_with_spin_orbit_eV_per_atom": -0.802, "band_gap_with_spin_orbit_eV": 0.0, "states_at_fermi_level_with_spin_orbit_per_eV_per_atom": 0.75, "dimensions_of_bonding": 3, "is_polar": true, "nearest_neighbours_Å": {"Ir–Ir": 2.65, "Y–Ir": 3.09, "Ca–Ir": 3.12}, "neighbours": {"Ca": "12 Ir (3 at 3.12, 3 at 3.13 and 6 at 3.14 Å) and 4 Y (1 at 3.23 and 3 at 3.24 Å)", "Y1": "12 Ir (6 at 3.09, 3 at 3.13 and 3 at 3.15 Å), 1 Ca at 3.23 Å and 3 Y at 3.28 Å", "Y2": "12 Ir (6 at 3.11, 3 at 3.12 and 3 at 3.13 Å) and 4 Y (3 at 3.28 and 1 at 3.30 Å)", "Y3": "12 Ir (3 at 3.10, 3 at 3.12 and 6 at 3.16 Å), 3 Ca at 3.24 Å and 1 Y at 3.30 Å", "Ir1": "6 Ir (3 at 2.67 and 3 at 2.68 Å), 3 Y at 3.12 Å and 3 Ca at 3.12 Å [icosahedron]", "Ir2": "6 Ir at 2.66 Å and 6 Y at 3.13 Å [icosahedron]", "Ir3": "6 Ir (2 at 2.65, 1 at 2.66 and 3 at 2.67 Å), 4 Y (2 at 3.09, 1 at 3.10 and 1 at 3.12 Å) and 2 Ca at 3.14 Å [icosahedron]", "Ir4": "6 Ir (3 at 2.66, 2 at 2.67 and 1 at 2.68 Å), 5 Y (2 at 3.11, 1 at 3.15 and 2 at 3.16 Å) and 1 Ca at 3.13 Å [icosahedron]"}, "lowest_mixture_of_other_formulas": [{"formula": "YIr2", "space_group": "Fd-3m", "share_of_atoms": 0.5, "formation_energy_eV_per_atom": -0.872, "structure_is_from": "the Materials Project"}, {"formula": "CaYIr4", "space_group": "F-43m", "share_of_atoms": 0.5, "formation_energy_eV_per_atom": -0.714, "structure_is_from": "Alexandria"}], "energy_above_that_mixture_meV_per_atom": -2}, "notes_on_the_results": {"notes": ["The relaxed crystal is itself among the listed phases, one from Alexandria.", "No lower state came from starting with parallel or opposed spins."]}, "run_times": {"relaxation_and_ground_state": ["The learned potential PET-MAD, first guess at the structure, which DFT may not use (12 atoms): 16 s on 4 vCPUs (Intel Xeon).", "r²SCAN single point, 8 runs (12 atoms, spin-polarised): from 17 s to 39 s (both of those: 196 k-points, light settings) on 4 vCPUs, summing to 3.6 min.", "r²SCAN single point, 5 runs (12 atoms): from 4 s (196 k-points, light settings) to 15 s (196 k-points, spin-polarised, light settings) on 16 vCPUs (AMD EPYC), summing to 48 s.", "r²SCAN single point (12 atoms, 196 k-points, spin-polarised, light settings): 3 s on one H100 GPU.", "r²SCAN relaxation (12 atoms, 196 k-points, 4 steps): 20 s on 4 vCPUs (AMD EPYC 9R45).", "r²SCAN single point with band energies (12 atoms, 242 k-points, bands at 150 k-points): 80 s on 4 vCPUs (Intel Xeon 6975P-C).", "r²SCAN single point with density of states (12 atoms, 108 k-points, 864-point k-mesh for the density of states): 12 s on 16 vCPUs (AMD EPYC).", "r²SCAN+SOC single point with density of states (12 atoms, 108 k-points, 864-point k-mesh for the density of states): 5 s on one H100 GPU.", "Together these used 38 vCPU-minutes and 8 s of an H100."]}}